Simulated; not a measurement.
{"formula": "Ba2NpO2N2", "space_group": "I4/mmm", "property": "refractive index and optical absorption", "method": {"name": "r²SCAN by independent particles, moved to HSE06's gap, without excitons, local fields, phonons or spin–orbit coupling", "program": "dft", "known_error": "We have no test on magnets, and in our tests on 54 other crystals with direct gaps over 1.2 eV, it missed the refractive index measured below the gap by 3% on average."}, "notes": ["Spin–orbit coupling, which is left out, splits a partly filled f shell, and may change the gap and this spectrum markedly.", "The onsets share the error of HSE06's gap. We have no test on such magnets, and in our tests on four magnetic dioxides of actinides HSE06 missed the measured gap by 0.3 eV on average.", "The remaining notes are on the crystal's structure and ground state.", "A partly filled 5f shell has several states in r²SCAN, and a calculation can end in one that is up to 0.1 eV per atom above the lowest, with another gap and another ranking of the magnetic orders.", "The ground state's moments on neptunium are the spins alone, without the orbital moments that spin–orbit coupling brings. The real moments on neptunium, and their order, may be quite different, or they may vanish.", "r²SCAN puts the filled 5f levels of neptunium too high and the empty ones too low, so the real gap may be much wider than r²SCAN's.", "With spin–orbit coupling a gap in r²SCAN is usually too narrow, so it needn't be nearer the real one than the gap without.", "r²SCAN can choose the wrong magnetic order, or give one to a crystal that really has none."], "caution": "Some of these results are doubtful; see the notes after them.", "structure": {"cell": {"a": 4.241, "c": 13.815}, "sites": [["Ba", "4e", 0, 0, 0.352], ["Np", "2a", 0, 0, 0], ["O", "4e", 0, 0, 0.1575], ["N", "4c", 0, 0.5, 0]], "relaxed_in": "r²SCAN", "starting_structure": "a guess, made by putting other elements into another crystal's structure, and relaxing or resizing it with learned potentials"}, "values": {"refractive_index_at_long_wavelengths": 2.65, "electronic_permittivity": 7.05, "refractive_index_at_589_nm": 2.69, "refractive_index_at_589_nm_by_polarisation": {"across c": 2.81, "along c": 2.47}, "birefringence_at_long_wavelengths": 0.491, "birefringence_at_589_nm": 0.352, "abbe_number": null, "onset_of_direct_absorption_at_1_per_μm_eV": 1.55, "onset_above_band_gap_eV": 0.0, "onset_of_direct_absorption_at_10_per_μm_eV": 2.77, "direct_absorption_at_589_nm_per_μm": 8.5, "efficiency_of_an_ideal_solar_cell_0.5_μm_thick_by_direct_absorption_percent": 31.2}, "ground_state": {"method": "r²SCAN", "program": "dft", "energy_above_hull_meV_per_atom": 0, "magnetic_order": "antiferromagnetic"}, "notes_on_the_results": {"notes": ["Every transition is moved up by 0.42 eV, which makes the least direct gap 1.54 eV, as in HSE06. That is also its band gap.", "The transition across r²SCAN's least direct gap is allowed: its Kane energy 2|p|²/m is 1.02 eV, as a mean over polarisations (1.5 across c and 0.00 along c). Another strong transition lies only 0.09 eV higher, and isn't counted.", "Some polarisation reaches 1 per μm at 1.54 eV, and at 2.73 eV all of them do, a spread of 1.19 eV. By axis, it is first reached at 1.54 eV across c and 2.73 eV along c.", "Up to 9 eV, the mean ε₂, smoothed by 0.1 eV, has 5 peaks, of which the lowest in energy and the most prominent are 3.0 at 1.8 eV, 7.1 at 3.3 eV, 7.0 at 5.9 eV and 5.3 at 7.9 eV.", "Light of 589 nm lies above the direct gap, so the index there is the real part of a complex one, which we haven't tested and which can change fast with the wavelength. The mean index rises by 0.0569 from 656 to 486 nm, for an Abbe number of 29.7, which doesn't count, since the crystal absorbs at or near those wavelengths.", "Sunlight (AM1.5G) offers 27.5 mA/cm² above the band gap of 1.54 eV, of which a film 500 nm thick on a mirror, with no reflection at its front, absorbs 27.2. With only the radiative loss of a perfect absorber with that gap, a film's efficiency would be 31.2%.", "In a magnet one shift for all transitions is crude, and those within an ion's own shell, which colour many such crystals, are missing. With Np, spin–orbit coupling could lower the edge by anything from almost nothing to about 1.2 eV, and no value from this spectrum is corrected for that. If p, d or f levels of Np form a band edge, spin–orbit coupling mixes them, which can shrink the spread between polarisations. r²SCAN misplaces the f levels of Np, so the transitions from or to them are unreliable."]}, "run_times": {"this_property": ["HSE06 single point with band energies, 2 runs (14 atoms, 36 k-points, bands at 4 k-points, spin-polarised): 5.4 to 5.6 min each on 16 vCPUs (Intel Xeon).", "PBEsol+U single point, 2 runs (14 atoms, 3×3×3 k-mesh, spin-polarised): 20 to 27 s each on 4 vCPUs (Intel Xeon).", "PBEsol+U search for the lowest filling of the orbitals (14 atoms, 3×3×3 k-mesh, spin-polarised, light settings): 21 s on 4 vCPUs (Intel Xeon).", "r²SCAN single point with independent-particle optics, 2 runs (14 atoms, 160 k-points, spin-polarised): 46 s (1 k-point for the optics, 64 empty bands) and 12 min (94 empty bands, k·p interpolation between the k-points) on 16 vCPUs (Intel Xeon).", "Together these used 6.5 vCPU-hours."]}}